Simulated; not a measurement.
{"formula": "Cu2MgSiSe4", "space_group": "Pmn2_1", "property": "phonon spectrum", "method": {"name": "harmonic phonons by finite displacements in r²SCAN", "program": "The DFT code for the forces and phonopy 4.13 for the interpolation, with our own scripts for the force constants and sums", "known_error": "In our tests of r²SCAN on insulators without moments, the highest optical frequency at Γ, without any longitudinal shift, was typically 1.3% from the measured one (91 crystals) and the entropy at 298 K 1.2% (62), with nine in ten within about 6 and 4%, but one soft polar mode was 30% too low."}, "notes": ["The force constants are from frozen waves at 8 distinct wavevectors, on a superlattice that is at least 13 Å across.", "The LO–TO splitting is from Born charges and ε∞ found by perturbation theory with r²SCAN.", "The optical frequencies at Γ are without the shift of the longitudinal modes.", "The sums over the modes are given whether or not the crystal survives to each temperature, and leave out anharmonicity and thermal expansion.", "An instability between the calculated wavevectors could be missed, as could a weak one to a uniform strain.", "The Debye temperature is that of a Debye spectrum with the same mean frequency, and can lie far from the usual one, which rests on the sound waves.", "The dispersion's lines are in the reciprocal axes of the conventional cell, and run from Γ up to the wave that doubles the primitive cell. A point with * is interpolated, which is least sure for the lowest branches, and can make a real mode imaginary. At ζ = 0 the longitudinal modes have their shift for that direction.", "Wavevectors q are in the reciprocal axes of the conventional cell.", "The remaining notes are on the crystal's structure and ground state.", "r²SCAN puts Cu's and Ag's filled d levels too high, so such a compound's gap is typically 0.6 to 1.1 eV too narrow, and can close."], "structure": {"cell": {"a": 7.955, "b": 6.782, "c": 6.514}, "sites": [["Cu", "4b", 0.2474, 0.177, 0], ["Mg", "2a", 0, 0.3461, 0.4889], ["Si", "2a", 0, 0.6764, 0.9913], ["Se", "2a", 0, 0.3533, 0.8868], ["Se", "2a", 0, 0.6967, 0.344], ["Se", "4b", 0.2315, 0.8409, 0.8678]], "relaxed_in": "r²SCAN", "starting_structure": "a measured one from the Crystallography Open Database"}, "values": {"has_imaginary_modes": false, "highest_frequency_cm-1": 436, "optical_frequencies_at_gamma_cm-1": [45, 57, 59, 62, 67, 69, 76, 78, 84, 86, 99, 103, 103, 114, 131, 143, 149, 152, 160, 164, 168, 170, 170, 172, 177, 189, 192, 193, 196, 204, 208, 214, 216, 256, 257, 266, 269, 286, 290, 389, 391, 397, 400, 408, 415], "highest_longitudinal_frequency_at_gamma_cm-1": 433, "frequencies_at_zone_boundary_cm-1": {"q = (0, 1/2, 0)": [42, 43, 49, 50, 53, 59, 60, 65, 68, 73, 81, 89, 90, 94, 96, 107, 112, 115, 146, 152, 154, 156, 166, 168, 168, 176, 177, 178, 186, 187, 194, 195, 204, 207, 212, 215, 256, 256, 267, 268, 286, 295, 392, 394, 398, 405, 405, 436], "q = (0, 0, 1/2)": [43, 43, 48, 48, 59, 59, 62, 62, 65, 65, 83, 83, 87, 87, 101, 101, 124, 124, 145, 145, 157, 157, 163, 163, 180, 180, 183, 183, 190, 190, 194, 194, 198, 198, 215, 215, 257, 257, 275, 275, 290, 290, 397, 397, 408, 408, 418, 418], "q = (1/2, 0, 0)": [43, 43, 44, 44, 65, 65, 71, 71, 73, 73, 87, 87, 98, 98, 104, 104, 126, 126, 136, 136, 154, 154, 161, 161, 165, 165, 177, 177, 194, 194, 195, 195, 204, 204, 214, 214, 262, 262, 275, 275, 285, 285, 392, 392, 402, 402, 407, 407], "q = (0, 1/2, 1/2)": [50, 50, 59, 59, 64, 64, 66, 66, 67, 67, 79, 79, 87, 87, 93, 93, 131, 131, 138, 138, 159, 159, 161, 161, 179, 179, 185, 185, 188, 188, 194, 194, 197, 197, 216, 216, 256, 256, 273, 273, 290, 290, 403, 403, 405, 405, 420, 420], "q = (1/2, 1/2, 0)": [52, 52, 55, 55, 57, 57, 65, 65, 80, 80, 89, 89, 97, 97, 109, 109, 126, 126, 136, 136, 151, 151, 160, 160, 170, 170, 179, 179, 189, 189, 194, 194, 205, 205, 211, 211, 262, 262, 269, 269, 287, 287, 393, 393, 396, 396, 418, 418], "q = (1/2, 0, 1/2)": [53, 53, 59, 59, 62, 62, 64, 64, 70, 70, 86, 86, 92, 92, 110, 110, 129, 129, 142, 142, 149, 149, 158, 158, 170, 170, 185, 185, 192, 192, 195, 195, 198, 198, 212, 212, 266, 266, 271, 271, 289, 289, 399, 399, 405, 405, 409, 409], "q = (1/2, 1/2, 1/2)": [54, 54, 60, 60, 63, 63, 67, 67, 74, 74, 86, 86, 89, 89, 108, 108, 137, 137, 143, 143, 152, 152, 158, 158, 169, 169, 187, 187, 189, 189, 192, 192, 196, 196, 211, 211, 265, 265, 269, 269, 288, 288, 401, 401, 405, 405, 413, 413]}, "dispersion_cm-1": {"(ζ, 0, 0)": {"ζ = 0": [0, 0, 0, 45, 57, 59, 63, 67, 69, 76, 78, 84, 86, 99, 103, 103, 114, 131, 143, 149, 152, 161, 164, 168, 170, 171, 172, 177, 191, 192, 193, 196, 204, 208, 214, 216, 257, 266, 269, 276, 286, 289, 391, 397, 400, 404, 408, 415], "ζ = 1/4*": [23, 23, 45, 54, 57, 61, 65, 69, 70, 77, 80, 86, 90, 99, 102, 103, 116, 129, 139, 148, 153, 156, 162, 166, 167, 167, 175, 177, 192, 193, 194, 195, 204, 207, 214, 215, 260, 264, 270, 277, 285, 288, 391, 396, 399, 405, 405, 411], "ζ = 1/2": [43, 43, 44, 44, 65, 65, 71, 71, 73, 73, 87, 87, 98, 98, 104, 104, 126, 126, 136, 136, 154, 154, 161, 161, 165, 165, 177, 177, 194, 194, 195, 195, 204, 204, 214, 214, 262, 262, 275, 275, 285, 285, 392, 392, 402, 402, 407, 407]}, "(0, ζ, 0)": {"ζ = 0": [0, 0, 0, 45, 57, 59, 62, 67, 69, 76, 78, 84, 86, 99, 103, 103, 114, 133, 143, 149, 153, 160, 164, 168, 171, 171, 172, 177, 189, 193, 193, 196, 204, 208, 214, 216, 256, 257, 266, 270, 286, 296, 389, 391, 397, 400, 408, 433], "ζ = 1/4*": [26, 26, 46, 52, 55, 62, 64, 65, 68, 71, 74, 83, 84, 97, 99, 105, 113, 127, 147, 147, 153, 160, 167, 167, 169, 172, 175, 178, 188, 190, 193, 195, 204, 208, 212, 216, 256, 257, 266, 269, 286, 296, 391, 391, 401, 402, 405, 434], "ζ = 1/2": [42, 43, 49, 50, 53, 59, 60, 65, 68, 73, 81, 89, 90, 94, 96, 107, 112, 115, 146, 152, 154, 156, 166, 168, 168, 176, 177, 178, 186, 187, 194, 195, 204, 207, 212, 215, 256, 256, 267, 268, 286, 295, 392, 394, 398, 405, 405, 436]}, "(0, 0, ζ)": {"ζ = 0": [0, 0, 0, 45, 57, 59, 62, 67, 69, 76, 78, 84, 86, 99, 103, 103, 114, 131, 143, 149, 152, 160, 164, 168, 170, 171, 173, 177, 189, 192, 193, 199, 204, 208, 214, 216, 256, 257, 269, 275, 289, 291, 389, 397, 399, 408, 410, 415], "ζ = 1/4*": [26, 27, 47, 55, 58, 62, 62, 63, 67, 68, 76, 81, 85, 93, 99, 102, 107, 135, 148, 150, 154, 160, 161, 166, 174, 176, 177, 179, 190, 192, 193, 197, 201, 204, 213, 217, 256, 257, 272, 275, 289, 291, 392, 398, 402, 409, 414, 416], "ζ = 1/2": [43, 43, 48, 48, 59, 59, 62, 62, 65, 65, 83, 83, 87, 87, 101, 101, 124, 124, 145, 145, 157, 157, 163, 163, 180, 180, 183, 183, 190, 190, 194, 194, 198, 198, 215, 215, 257, 257, 275, 275, 290, 290, 397, 397, 408, 408, 418, 418]}}, "density_of_states": {"bin_width_cm-1": 25, "percent_of_modes": [0, 4, 16, 10, 5, 6, 12, 15, 7, 0, 8, 4, 0, 0, 0, 4, 8, 0]}, "mean_frequency_cm-1": 181, "mean_frequency_by_element_cm-1": {"Cu": 116, "Mg": 235, "Si": 354, "Se": 156}, "debye_temperature_of_the_mean_frequency_K": 347, "widest_gap_cm-1": 93, "branch_groups": [{"branches": 36, "range_cm-1": [0, 217], "kinetic_energy_percent": {"Se": 60, "Cu": 33}}, {"branches": 4, "range_cm-1": [256, 277], "kinetic_energy_percent": {"Mg": 75, "Se": 25}}, {"branches": 2, "range_cm-1": [285, 296], "kinetic_energy_percent": {"Mg": 76, "Se": 23}}, {"branches": 6, "range_cm-1": [389, 436], "kinetic_energy_percent": {"Si": 83, "Se": 16}}], "zero_point_energy_meV_per_atom": 33.7, "vibrational_free_energy_meV_per_atom": {"50 K": 33, "100 K": 28, "200 K": 8, "298 K": -22, "600 K": -158, "1000 K": -397}, "vibrational_entropy_J_per_K_mol_atoms": {"50 K": 4.6, "100 K": 12.5, "200 K": 25.3, "298 K": 34.2, "600 K": 50.8, "1000 K": 63.4}, "isochoric_heat_capacity_J_per_K_mol_atoms": {"50 K": 7.9, "100 K": 15.2, "200 K": 21.1, "298 K": 23.0, "600 K": 24.4, "1000 K": 24.8}, "isochoric_specific_heat_at_298_K_J_per_g_K": 0.372, "mean_on_site_force_constant_N_per_m": {"Cu": 62, "Mg": 88, "Si": 229, "Se": 144}, "rms_displacement_along_one_axis_at_298_K_Å": {"Cu": 0.133, "Mg": 0.124, "Si": 0.093, "Se": 0.102}, "rms_displacement_along_one_axis_at_0_K_Å": {"Cu": 0.054, "Mg": 0.062, "Si": 0.048, "Se": 0.043}, "rms_displacement_by_axis_at_298_K_Å": {"Cu": {"a": 0.134, "b": 0.138, "c": 0.127}, "Mg": {"a": 0.121, "b": 0.128, "c": 0.122}, "Si": {"a": 0.094, "b": 0.093, "c": 0.091}, "Se": {"a": 0.103, "b": 0.103, "c": 0.099}}}, "ground_state": {"method": "r²SCAN", "program": "dft", "energy_above_hull_meV_per_atom": 14, "magnetic_order": "none"}, "notes_on_the_results": {"notes": ["The zone's boundary is listed only where a wave doubles the cell. The softest mode there has 49% of its kinetic energy on Se and 48% on Cu, and moves the atoms mostly along a. Cu moves furthest."]}, "run_times": {"this_property": ["r²SCAN single point (16 atoms, 64 k-points): 36 s on 4 vCPUs (AMD EPYC).", "r²SCAN single point, 118 runs: from 11 s (16 atoms, 64 k-points) to 82 s (32 atoms, 32 k-points) on 16 vCPUs, summing to 61 min.", "r²SCAN DFPT permittivity and Born charges with their ground state (16 atoms, 72 k-points, further k-points of its own for the field's response): 7 s on one H100 GPU.", "phonopy, phonon spectrum and thermal properties from given force constants (16 atoms): 4 s on 4 vCPUs (Intel Xeon).", "phonopy, phonon density of states from given force constants (16 atoms): 2 s on 4 vCPUs (Intel Xeon).", "phonopy, phonon dispersion from given force constants (16 atoms): 1 s on 4 vCPUs (Intel Xeon).", "Together these used 16 vCPU-hours and 7 s of an H100."]}}